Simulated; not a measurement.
{"formula": "Ag8Ge", "space_group": "I4/mmm", "property": "plasma frequency and Fermi velocity", "method": {"name": "r²SCAN", "program": "The DFT code and BoltzTraP2 26.3.1", "known_error": "In our tests on 28 metals, its plasma frequencies missed the measured ones by 13% in the median and were mostly too high, most of all in the magnets Fe and FeSn, at 1.7 and 2.6 times the measured."}, "notes": ["BoltzTraP2 interpolated the bands from 828 irreducible k-points. The sums over the Fermi surface are at 300 K, without spin–orbit coupling. The plasma frequency is Drude's, unscreened. All electrons are taken to have one mean free path λ, which isn't calculated. Correlations that make electrons heavier are left out."], "values": {"plasma_frequency_eV": 5.89, "rms_fermi_velocity_1e5_m_per_s": 9.49, "resistivity_times_mean_free_path_1e-16_ohm_m2": 14.0, "lowest_plasma_frequency_eV": 5.69, "highest_plasma_frequency_eV": 6.29, "resistivity_times_mean_free_path_along_best_axis_1e-16_ohm_m2": 12.1, "resistivity_times_mean_free_path_along_worst_axis_1e-16_ohm_m2": 15.2}, "structure": {"cell": {"a": 8.732, "c": 4.085}, "sites": [["Ag", "8h", 0.3338, 0.3338, 0], ["Ag", "8i", 0.3334, 0, 0], ["Ge", "2a", 0, 0, 0]], "relaxed_in": "r²SCAN", "starting_structure": "a calculated one from the Alexandria database"}, "ground_state": {"method": "r²SCAN", "program": "dft", "energy_above_hull_meV_per_atom": 63, "magnetic_order": "none"}, "notes_on_the_results": {"notes": ["The plasma frequency is 5.69 eV in the ab plane and 6.29 along c, with a root mean square of 5.89. On their own k-mesh, these sums have 0.26 states per eV and atom at the Fermi level.", "The resistivity times λ is 15.2 × 10⁻¹⁶ Ω m² in the ab plane and 12.1 along c, with a harmonic mean of 14.0."]}, "run_times": {"this_property": ["r²SCAN single point with band energies (9 atoms, 320 k-points, bands at 78 k-points): 17 s on 4 vCPUs (Intel Xeon).", "r²SCAN single point with band energies, 6 runs (9 atoms, 320 k-points): from 8 s (bands at 134 k-points) to 25 s (bands at 320 k-points) on 16 vCPUs, summing to 95 s.", "BoltzTraP2, band interpolation and Boltzmann transport, 4 runs (9 atoms, 5 bands): from 11 s (78 irreducible k-points) to 14 s (357 irreducible k-points) on 4 vCPUs (AMD EPYC), summing to 51 s.", "Together these used 30 vCPU-minutes."]}}